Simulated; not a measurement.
{"molecule": "La(NH2)(OiPr)2", "what": "The cross section and rate for the ionisation of amidodiisopropoxolanthanum by electrons, with its polarisability, in the gas", "formula": "C6H16LaNO2", "ligands": {"NH2": "amido", "OiPr": "isopropoxo"}, "about": "Each species is calculated as one molecule in vacuum, in its lowest form found. Molecules are chosen to fill series, and some have never been made.", "series": ["The ions of M(NH2)(OiPr)2, in the gas", "The ions of La(OiPr)2X, in the gas", "The ions of La(NH2)X2, in the gas"], "method": {"structure": "The lowest form found of the neutral, a singlet, from starts that the learned potential OrbMol-v2 proposed. It was relaxed in ωB97X-D3(BJ), in PySCF.", "cross_section": "The binary-encounter-Bethe (BEB) model of Kim and Rudd (Phys. Rev. A 50, 3954), a formula with no fitted constant, on the binding and kinetic energies of Hartree–Fock orbitals from PySCF 2.15.1. Those are in def2-TZVP. The level with the largest share (100%) of the orbital that ωB97X-D3(BJ)'s ion lacks is moved to ωB97M-V's vertical ionisation energy, as is any that lies above that, and the others keep Hartree–Fock's energies, which are often too deep. The rates depend strongly on those levels, so they're rougher than the peak. It's the total over all the ions that a collision gives, but leaves out excitation followed by autoionisation. Orbitals of like energies are listed together. Atoms beyond Ne have that basis uncontracted, and SBKJC core potentials, after Huo and Kim (Chem. Phys. Lett. 319, 576). Ionisation from those cores is left out.", "on_G₀W₀'s_levels": "The same sum, on ωB97X-D3(BJ)'s orbitals in that basis, with their binding energies from PySCF's G₀W₀ (density-fitted, by analytic continuation), and with no level moved. Each estimates a band of the photoelectron spectrum, without spin–orbit coupling, though beyond about 20 eV a real band often breaks up into satellites. Levels that DFT puts deeper than 40 eV only keep DFT's energies, and are marked so. A level's make-up is Löwdin's, in the free atoms' orbitals.", "dipole_and_polarisability": "ωB97M-V without its VV10 term, in PySCF, with all electrons in x2c-TZVPPall and diffuse functions. The polarisability is the electronic part alone, from the dipole in small static fields."}, "checks_against_measurements": ["On 1 measured peak cross section of a transition metal's compound, BEB on Hartree–Fock's levels is off by 0.30 Å² (2.0%), but that is too few to judge. BEB on G₀W₀'s levels is off by 9.7%.", "The rates, and the cross sections away from the peak, aren't checked.", "On 23 measured first photoelectron bands of transition metals' compounds (mostly closed shells), G₀W₀ is off by a mean of 0.25 eV (2.6%) and at most 0.7 eV, which passes the limit of 5% that was set beforehand. Their deeper levels aren't checked.", "On 16 measured polarisabilities (of hydrides, halides, three metallocenes and OsO4), ωB97M-V is off by a mean of 0.31 Å³ (3.6%), which passes the limit of 6% that was set beforehand, as do its trends. It had no case like this one, so this counts as unchecked."], "vertical_ionisation_energy_eV": {"ωB97M-V": 8.36, "PBE0-D3(BJ)": 8.0, "r²SCAN-D4": 7.64, "B2GP-PLYP-D3(BJ)": 8.28}, "Hartree–Fock_orbitals_[binding_eV,kinetic_eV,electrons]": [[9.4, 36.9, 2, "moved to the ionisation energy"], [10.6, 51.2, 4], [10.8, 50.4, 4], [12.4, 40.4, 2], [13.2, 35.8, 6], [13.5, 34.6, 2], [13.8, 40.5, 4], [14.2, 26.9, 4], [15.6, 33.5, 6], [16.0, 33.6, 4], [17.0, 31.1, 4], [20.6, 38.9, 4], [25.0, 35.0, 4], [26.1, 35.4, 4], [27.0, 30.2, 2], [27.7, 35.3, 2], [28.3, 32.5, 2], [29.4, 40.2, 2], [34.9, 65.6, 4], [47.9, 17.1, 2], [305.3, 436.0, 12], [421.2, 602.0, 2], [557.5, 794.4, 4]], "BEB_cross_section_Å²": {"10 eV": 0.31, "12 eV": 1.1, "15 eV": 3.4, "20 eV": 9.03, "30 eV": 17.4, "50 eV": 24.9, "70 eV": 26.9, "100 eV": 26.5, "200 eV": 21.4, "500 eV": 12.7, "1000 eV": 7.71}, "its_peak": {"eV": 78, "Å²": 27.0}, "BEB_rate_coefficient_for_Maxwellian_electrons_m³_per_s": {"kT = 2 eV": {"value": 6.6e-16, "with_the_methods'_highest_and_lowest_ionisation_energies": [6.6e-16, 8.6e-16]}, "kT = 3 eV": {"value": 5.1e-15, "with_the_methods'_highest_and_lowest_ionisation_energies": [5.1e-15, 5.8e-15]}, "kT = 5 eV": {"value": 3.3e-14, "with_the_methods'_highest_and_lowest_ionisation_energies": [3.3e-14, 3.5e-14]}, "kT = 10 eV": {"value": 1.8e-13, "with_the_methods'_highest_and_lowest_ionisation_energies": [1.8e-13, 1.8e-13]}}, "on_G₀W₀'s_levels": {"G₀W₀_levels_[binding_eV,kinetic_eV,electrons,make-up]": [[8.5, 38.6, 2, "84% N 2p"], [9.2, 56.2, 2, "66% O 2p"], [9.4, 52.9, 4, "64% O 2p"], [9.6, 51.4, 2, "61% O 2p"], [11.1, 41.6, 2, "60% N 2p"], [12.4, 35.2, 8, "50% C 2p, 33% H 1s"], [12.7, 42.1, 4, "42% C 2p, 30% O 2p"], [13.5, 27.5, 4, "59% C 2p, 38% H 1s"], [14.3, 32.5, 4, "62% C 2p"], [14.7, 34.5, 4, "30% N 2p, 28% H 1s"], [14.9, 33.8, 2, "54% C 2p, 21% H 1s"], [15.6, 31.2, 4, "56% C 2p, 21% H 1s"], [18.4, 39.5, 2, "30% C 2p, 28% H 1s"], [18.6, 40.4, 2, "27% H 1s, 27% C 2p"], [22.1, 35.8, 4, "48% C 2s, 33% H 1s"], [23.2, 42.5, 2, "36% C 2s"], [23.4, 42.2, 2, "23% La 5p, 22% C 2s"], [23.9, 43.8, 2, "24% N 2s, 23% H 1s"], [25.1, 25.4, 2, "92% La 5p"], [25.1, 30.2, 2, "59% La 5p, 20% C 2s"], [25.7, 32.2, 2, "58% La 5p, 24% N 2s"], [29.4, 63.4, 4, "58% O 2s"], [43.2, 17.3, 2, "97% La 5s", "DFT's"], [279.4, 435.5, 12, "99% C 1s", "DFT's"], [390.1, 601.4, 2, "100% N 1s", "DFT's"], [521.3, 793.8, 4, "100% O 1s", "DFT's"]], "BEB_cross_section_Å²": {"10 eV": 0.541, "12 eV": 1.87, "15 eV": 5.2, "20 eV": 11.9, "30 eV": 21.4, "50 eV": 29.4, "70 eV": 31.1, "100 eV": 30.3, "200 eV": 24.1, "500 eV": 14.2, "1000 eV": 8.6}, "its_peak": {"eV": 74, "Å²": 31.1}, "BEB_rate_coefficient_for_Maxwellian_electrons_m³_per_s": {"kT = 2 eV": 1e-15, "kT = 3 eV": 7.4e-15, "kT = 5 eV": 4.5e-14, "kT = 10 eV": 2.2e-13}, "agreement": "Its first level, at 8.45 eV, is 1% above ωB97M-V's vertical ionisation energy. Its peak is 15% above that on Hartree–Fock's levels, and its rate at kT = 3 eV is 46% above theirs."}, "in_ωB97M-V": {"dipole_moment_D": 2.22, "mean_polarisability_Å³": 21.1}, "atoms_in_ωB97X-D3(BJ)_Å": "La 0.000 0.000 0.000; N 1.591 -0.202 -1.672; H 1.591 0.270 -2.571; H 2.491 -0.668 -1.608; C -1.561 3.896 -1.187; C -2.109 2.874 -0.191; C -2.086 3.414 1.241; O -1.381 1.680 -0.270; H -1.586 3.485 -2.209; H -0.514 4.139 -0.941; H -2.147 4.829 -1.173; H -3.165 2.664 -0.461; H -2.689 4.332 1.340; H -2.484 2.661 1.940; H -1.050 3.648 1.539; C 2.156 0.546 3.610; C 1.089 -0.519 3.353; C -0.145 -0.301 4.229; O 0.730 -0.523 1.999; H 1.750 1.547 3.385; H 3.031 0.374 2.964; H 2.492 0.539 4.660; H 1.524 -1.508 3.609; H 0.107 -0.330 5.302; H -0.597 0.680 4.006; H -0.898 -1.081 4.031", "run_times": ["ωB97X-D3(BJ) relaxations of a neutral species, with its vibrations, and its single points in four functionals and with spin–orbit coupling, and its ions at that structure, its Hartree–Fock orbitals and its dipole in small fields, in PySCF (26 atoms): 1,917 s on 16 vCPUs (Intel Xeon).", "ωB97X-D3(BJ) single points of a neutral and its cation, with the neutral's Hartree–Fock orbitals and G0W0 levels, in PySCF (26 atoms): 309 s on 16 vCPUs (AMD EPYC)."]}